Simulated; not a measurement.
{"formula": "MnN4H8Cl2", "space_group": "C2/m", "property": "refractive index and optical absorption", "method": {"name": "r²SCAN+rVV10 by independent particles, moved to HSE06's gap, without excitons, local fields, phonons or spin–orbit coupling", "program": "dft", "known_error": "We have no test on magnets, and in our tests on 54 other crystals with direct gaps over 1.2 eV, it missed the refractive index measured below the gap by 3% on average."}, "notes": ["In a magnet one shift for all transitions is crude, and those within an ion's own shell, which colour many such crystals, are missing. Local fields would lower the index and the absorption most for light polarised perpendicular to its chains.", "The onsets share the error of HSE06's gap. We have no test on such salts of divalent manganese, and in our tests on ten ionic halides without moments, to which it gave 4 to 6 eV, HSE06 was 1.1 to 2.6 eV narrower than the measured band gap.", "The remaining notes are on the crystal's structure and ground state.", "Without a U, the gap in r²SCAN+rVV10 of a compound with moments on an open d shell can be several times too narrow.", "r²SCAN+rVV10 can choose the wrong magnetic order, or give one to a crystal that really has none."], "values": {"refractive_index_at_long_wavelengths": 1.68, "electronic_permittivity": 2.81, "refractive_index_at_589_nm": 1.69, "refractive_index_at_589_nm_by_polarisation": {"along b": 1.66, "nearly perpendicular to the ab plane": 1.68, "at 9° from a": 1.75}, "birefringence_at_long_wavelengths": 0.089, "birefringence_at_589_nm": 0.095, "abbe_number": 58, "onset_of_direct_absorption_at_1_per_μm_eV": 5.09, "onset_above_band_gap_eV": 0.14, "onset_of_direct_absorption_at_10_per_μm_eV": 6.5, "direct_absorption_at_589_nm_per_μm": 0, "efficiency_of_an_ideal_solar_cell_0.5_μm_thick_by_direct_absorption_percent": 0.0}, "structure": {"cell": {"a": 8.927, "b": 7.96, "c": 4.25, "beta": 107.17}, "sites": [["Mn", "2a", 0, 0, 0], ["N", "8j", 0.0518, 0.1982, 0.3979], ["H", "8j", 0.0531, 0.3151, 0.2993], ["H", "8j", 0.1607, 0.1749, 0.5547], ["Cl", "4i", 0.2896, 0, 0.0265]], "relaxed_in": "r²SCAN+rVV10", "starting_structure": "a measured one from the Crystallography Open Database"}, "ground_state": {"method": "r²SCAN+rVV10", "program": "dft", "energy_above_hull_meV_per_atom": 145, "magnetic_order": "antiferromagnetic"}, "notes_on_the_results": {"notes": ["Every transition is moved up by 1.96 eV, which makes the least direct gap 4.96 eV, as in HSE06. That is also its band gap, to within 0.02 eV.", "The transition across r²SCAN+rVV10's least direct gap is forbidden or nearly so: its Kane energy 2|p|²/m is under 0.01 eV. No transition at that point up to 3.0 eV higher has a mean Kane energy of 1 eV.", "Some polarisation reaches 1 per μm at 5.08 eV, and each has done so by 5.64 eV. But they don't all reach it at once until 6.47 eV.", "Up to 12 eV, the mean ε₂, smoothed, has peaks of 0.59 at 6.6 eV and 3.4 at 9.3 eV."]}, "run_times": {"this_property": ["HSE06 single point with band energies (30 atoms, 24 k-points, bands at 6 k-points, spin-polarised): 51 s on 16 vCPUs (AMD EPYC).", "r²SCAN+rVV10 single point with independent-particle optics, 2 runs (30 atoms, 160 k-points, spin-polarised): 51 s (1 k-point for the optics, 52 empty bands) and 12 min (82 empty bands) on 16 vCPUs (AMD EPYC).", "Together these used 3.8 vCPU-hours."]}}